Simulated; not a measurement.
{"formula": "CaCoIn4", "space_group": "Cmcm", "property": "magnetic ground state among collinear orders", "method": {"name": "r²SCAN", "program": "dft", "known_error": "On metals of V to Ni other than oxides and halides in our tests, it told rightly whether a magnet has a net moment or is an antiferromagnet in 82 of 96, made strong magnets' net moments 14% too large on average, and gave moments to 13 of 22 that have no magnetic order. Its competing phases and elements may have used any of our builds. Put on one zero, their energies agreed within 0.13 meV per atom in nine of ten, but about one magnetic run in fifty ended in another state."}, "notes": ["The moments are spins alone, and a site's is that within a sphere whose radius is about 0.4 of its atom's shortest bond.", "r²SCAN puts the magnetic metals Cr, Fe and Co too low in energy beside many of their compounds, so one that has been made can seem unstable, most of all where that element is among its competing phases.", "Plain r²SCAN's moments in the antiferromagnetic metals that we tested were about right where the measured ones are large, but 1 to 2 μB too high where those are about 2 μB or less. Plain r²SCAN also gives moments, small or large, to many metals that have no magnetic order."], "caution": "Some of these results are doubtful; see the notes after them.", "values": {"magnetic_order": "antiferromagnetic", "kind_of_order_is_decided_in_this_method": true, "net_moment_μB_per_formula_unit": 0.0, "site_moments_μB": {"Co": [1.44, -1.44]}, "list_of_orders": [{"order": "the ground state's order (spins opposed in none of the Co–Co pairs at 4.37 Å, all at 4.39 Å and none at 8.48 Å)", "energy_meV_per_magnetic_atom": -28}, {"order": "spins opposed in none of the Co–Co pairs at 4.37 Å, half at 4.39 Å and half at 8.48 Å", "energy_meV_per_magnetic_atom": -21}, {"order": "spins opposed in none of the Co–Co pairs at 4.37 Å, none at 4.39 Å and all at 8.48 Å", "energy_meV_per_magnetic_atom": -16.5}, {"order": "spins opposed in all of the Co–Co pairs at 4.37 Å, half at 4.39 Å and none at 8.48 Å", "energy_meV_per_magnetic_atom": -1.7}, {"order": "parallel spins", "energy_meV_per_magnetic_atom": 0}]}, "structure": {"cell": {"a": 4.372, "b": 16.829, "c": 7.444}, "sites": [["Ca", "4c", 0, 0.3739, 0.25], ["Co", "4c", 0, 0.7264, 0.25], ["In", "4a", 0, 0, 0], ["In", "4c", 0, 0.5713, 0.25], ["In", "8f", 0, 0.1864, 0.0477]], "relaxed_in": "r²SCAN", "starting_structure": "a calculated one from the Alexandria database"}, "ground_state": {"method": "r²SCAN", "program": "dft", "energy_above_hull_meV_per_atom": 68}, "notes_on_the_results": {"notes": ["By their coarse meshes of k-points, the list's energies can be several meV off.", "Another structure of this formula, one built by analogy with a form of CaRhIn₄, in space group Pmma, lies 10 meV per atom below the crystal.", "Spins are parallel out to 4.37 Å, and opposed in all of the Co–Co pairs at 4.39 Å. The spins form alternating (011) layers, 3.4 Å apart.", "This is the lowest state found from 16 collinear starts. The list's distances and energies, per Co, are from rougher runs with fewer k-points, on one structure close to the final one. With the two compared states relaxed and with the full k-points, this state lies 19.2 meV per Co below parallel spins. The list leaves out further states, from −1.0 up."]}}